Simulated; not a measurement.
{"what": "Modifying a surface, as before an etch: O replaced by S, on bare rutile TiO₂(110)", "coverage": "1 exchange in the cell, which is 0.9 per nm², or 1/6 for each (1×1) cell of the unreconstructed face", "series": "The coverage changes, through 1, 2, 3, 4, 6 and 9 in the cell.", "method": "Plane-wave PAW DFT in our DFT code, with a smooth cutoff centred on 570 eV, a Γ-centred 2×2 mesh, a dipole correction, and Gaussian smearing of 0.02 eV, extrapolated to zero. Slabs and gases were relaxed in r²SCAN+rVV10. RPBE, rev-vdW-DF2 and HSE06 are single points on the r²SCAN+rVV10 structures and lattice, and of those only rev-vdW-DF2 has dispersion. The cell keeps the untreated lattice, so a modified layer can be strained. Energies have no zero-point, thermal or spin–orbit terms, and none is a barrier. Each slab's energy had a search for lower electronic states, spin-polarised ones included (a lighter one in HSE06). Each gas is the lowest of a few shapes, in each functional's own lowest spin, which needn't be the measured ground state.", "starting_surface": "Ti₃₆H₁₂O₇₈, over 114.8 Å². The slab was cut from the bulk crystal, with 3 trilayers, of which the lowest is held. Its back has split water, which stands in for the crystal below. Binding on this face swings with the number of layers. On the bare slab, split water is bound about 0.1 eV (8%) more strongly than the mean for six and seven layers, and NH₃ within 2% of it. The slab's highest filled level lies in its lower half, about 0.3 eV inside the upper half's gap.", "search": "Basin hopping with short anneals, on the learned potentials PET-MAD-XS and PET-MAD-S (1.6), which have no spin, tried 6,198 structures, with the added atoms on the surface, in its bonds and beneath it. The surface's own atoms could move, but none was added or lost beyond the exchange, which fixes only the net composition. A structure didn't count if a molecule had come off, if two like added atoms had bonded, if one lay among the held atoms, or if it stood over 6 Å above the starting top. DFT calculated 4 of them and relaxed 3, with PET-MAD-S choosing the optimiser's steps. The lowest in this cell needn't be the real surface's form, nor one that it can reach.", "known_errors": "This surface's values haven't been checked against measurements. On elemental metals, r²SCAN+rVV10 overbound 14 measured adatoms by a mean 12% of their bonds (0.41 eV), and RPBE erred by 5%. Against nine measured enthalpies of reactions among main-group gases, the bare electronic energies were off by a mean 2% (0.16 eV) in r²SCAN+rVV10, 8% in RPBE, 5% in rev-vdW-DF2 and 2% in HSE06. Against four of tungsten's fluorides, which also lack spin–orbit coupling, r²SCAN+rVV10 overbound by a mean 7% (0.9 eV). Removal energies haven't been checked against measurements, and aren't etch rates. They can jump by several eV between coverages, with how well the hole heals. Of about 1,600 whose remaining atoms another calculation also reached, a fifth were over 10% lower with the rest in its lowest known form. RPBE's removal energies can be far below the others'. In one test each on Si, TiN and HfO₂, relaxing the slabs in RPBE at its own volume raised them by 1, 5 and 19% (up to 0.65 eV), which closed under a fifth of that difference. A second search, twice as hard and from another seed, ended over 0.05 eV a cell above or below the first in 3 of 78 plain overlayers, and in 33 of 76 rebuilt layers. Those 33 differed by a median 3% of the mean reaction energy (0.04 eV), and four by over 10%. On the same structures and one k-point, VASP differed from our DFT code by a mean 0.7% in both 173 reaction energies (0.01 eV) and 100 removal energies (0.03 eV).", "lowest_structure_in_r²SCAN+rVV10": "The added atoms lie on the surface, and break none of its back bonds.", "reaction_energies_eV (negative is downhill)": [{"reaction": "O(surface) + H₂S(g) → S(surface) + H₂O(g)", "mean_from_the_starting_surface": {"r²SCAN+rVV10": 0.69, "RPBE": 0.79, "rev-vdW-DF2": 0.67, "HSE06": 0.7}, "methods_on_its_sign": "they agree"}, {"reaction": "O(surface) + 1/2 S₂(g) → S(surface) + 1/2 O₂(g)", "mean_from_the_starting_surface": {"r²SCAN+rVV10": 2.35, "RPBE": 2.38, "rev-vdW-DF2": 2.33, "HSE06": 2.37}, "methods_on_its_sign": "they agree"}], "the_modified_layer": {"about": "All in r²SCAN+rVV10, as means over each group. For the surface's own atoms, two numbers are the values before and after the modification. Bonds are judged by distance. A back bond joins two of the starting surface's atoms, other than H and terminal groups, and counts as broken once it's 25% longer or another atom has gone into it. ICOHP (more negative for a stronger covalent bond, and not a bond energy) and the bond order ICOBI come from our DFT code's own, still provisional projection, and compare only between bonds of the same elements. Bader's charges are left out where their basins are in doubt. Löwdin's depend on the projection, and show only trends.", "added_atoms": [{"atoms": "1 S, bonded to 2 Ti", "height_over_those_Å": 1.7, "Bader_charge_e": -0.86, "Löwdin_charge_e": -0.4, "S–Ti": {"length_Å": 2.296, "ICOHP_eV": -4.31, "ICOBI": 1.01}}], "lowest_and_highest_added_atom_over_the_starting_top_Å": [0.66, 0.66], "mean_distance_to_the_nearest_like_added_atom_Å": {"S": 10.97}, "the_surface's_atoms": [{"atoms": "2 Ti, bonded to 1 S of the added atoms", "rise_Å": 0.02, "Bader_charge_e": [2.34, 2.24], "change_of_Löwdin_charge_e": -0.12, "back_bonds_an_atom": {"before": 6.0, "kept": 5.0, "lost_in_the_exchange": 1.0}, "kept_back_bonds": {"to": "O", "length_Å": [2.011, 2.005], "ICOHP_eV": [-3.78, -3.86], "ICOBI": [0.544, 0.557]}}], "broken_back_bonds_in_the_cell": 0}, "levels_eV": {"about": "The edges are the highest filled and lowest empty levels on the mesh, from the vacuum over the top face. The whole slab's are often states of its untreated back, so the upper half's take only levels with a third or more of their weight above about the starting slab's middle, and can jump by 1 eV or more as a level crosses that share. They are a thin slab's, which may be surface states, and aren't the bulk's ionisation energy or electron affinity.", "edges": {"r²SCAN+rVV10": {"before": {"whole_slab": [-7.53, -5.29], "upper_half": [-7.93, -5.29]}, "after": {"whole_slab": [-6.96, -5.44], "upper_half": [-6.96, -5.44]}}, "HSE06": {"before": {"whole_slab": [-8.27, -4.87], "upper_half": [-8.65, -4.87]}, "after": {"whole_slab": [-7.37, -5.03], "upper_half": [-7.37, -5.03]}}}, "rise_of_the_vacuum_level_over_the_held_atoms'_potential": {"r²SCAN+rVV10": 0.14, "RPBE": 0.14, "rev-vdW-DF2": 0.1, "HSE06": 0.15}}, "other_structures": {"others_that_r²SCAN+rVV10_relaxed_to_within_0.01_to_0.2_eV_a_cell": 0, "some_with_other_sites_or_bonds (which needn't be the next lowest)": [{"r²SCAN+rVV10_energy_above_this_one_eV_a_cell": 0.21, "added_atoms": "1 S bonded to 3 Ti. Broken bonds of the surface's own: 0."}, {"r²SCAN+rVV10_energy_above_this_one_eV_a_cell": 0.75, "added_atoms": "1 S bonded to 1 Ti. Broken bonds of the surface's own: 1."}]}, "structure": {"about": "Relaxed in r²SCAN+rVV10, in Cartesian Å, and without its 84 deepest atoms.", "cell": [[10.972, 0.0, 0.0], [3.312, 10.46, 0.0], [0.0, 0.0, 30.0]], "added": ["S 2.86 6.09 12.74"], "others": ["O 6.69 0.86 12.08", "O 5.29 7.87 12.08", "O 11.41 4.32 12.08", "O 7.64 9.59 12.07", "O 9.06 2.60 12.07", "Ti 4.10 7.00 11.04", "Ti 12.59 5.18 11.04", "Ti 8.82 10.46 11.01", "Ti 7.87 1.73 11.01", "Ti 10.23 3.45 10.99", "Ti 6.46 8.73 10.99", "O 10.02 8.82 10.96", "O 9.08 0.09 10.96", "O 4.31 1.63 10.96", "O 6.68 3.37 10.96", "O 7.63 7.08 10.96", "O 11.46 1.84 10.95", "O 5.24 10.34 10.95", "O 9.07 5.11 10.95", "O 2.85 3.59 10.94", "O 5.25 5.35 10.94", "O 2.87 8.60 10.93", "O 11.44 6.84 10.93", "Ti 11.93 8.70 10.64", "Ti 4.77 3.49 10.64", "Ti 3.33 10.45 10.64", "Ti 9.54 6.97 10.64", "Ti 2.40 1.73 10.64", "Ti 7.16 5.22 10.64", "O 2.86 6.09 9.61", "O 6.69 0.86 9.52", "O 5.26 7.85 9.52", "O 11.43 4.33 9.52", "O 7.63 9.59 9.52", "O 9.06 2.60 9.52", "O 4.78 3.48 8.84", "O 11.91 8.72 8.84", "O 0.01 0.00 8.84", "O 2.40 1.73 8.84", "O 9.53 6.97 8.84", "O 7.16 5.22 8.84"]}, "run_times": ["r²SCAN+rVV10 relaxation of the starting surface in our DFT code, with other functionals' single points (126 atoms): 2,396 s on 16 vCPUs (Intel Xeon).", "r²SCAN+rVV10 relaxations of a gas in our DFT code, with other functionals' single points, 4 runs (2 to 3 atoms): 143 to 800 s each on 8 vCPUs (AMD EPYC).", "relaxations with the treatment undone, on the learned potential PET-MAD-S (1.6): 301 s on 16 vCPUs (Intel Xeon Platinum 8259CL).", "HSE06 single points in our DFT code, from r²SCAN+rVV10's states (126 atoms): 1,237 s on 32 vCPUs (Intel Xeon).", "basin hopping on the learned potentials PET-MAD-XS and PET-MAD-S (1.6), 2 runs (126 atoms): 1,220 to 1,565 s each on 16 vCPUs (AMD EPYC, Intel Xeon).", "r²SCAN+rVV10 relaxations of a coverage's candidates in our DFT code, with other functionals' single points (126 atoms): 1,419 s on 16 vCPUs (AMD EPYC).", "HSE06 single points in our DFT code, from r²SCAN+rVV10's states (126 atoms): 52 s on one H100."]}